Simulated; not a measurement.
{"material": "Mo₅Si₃ on InGaP₂(110)", "family": "metallic compounds on III–V and II–VI semiconductors", "design": {"semiconductor": "InGaP2", "face": "(110)", "contact": "Mo5Si3"}, "name": "Mo₅Si₃ on InGaP₂(110)", "semiconductor": "InGaP2", "semiconductor_face": "(110)", "contact": "Mo5Si3", "contact_structure": "relaxed from COD 1537674", "contact_space_group": "I4/mcm", "spin": "none, so any magnetic order is left out", "terminating_element": null, "segregated_element": null, "method": "Periodic cells of alternating semiconductor and contact, each with two interfaces and its own orientation of the contact, which takes the strain. The learned potential PET-MAD chose each cell's endings and arrangement. Our DFT code then relaxed all but the semiconductor's middle in r²SCAN (PAW, 480 eV). A barrier joins r²SCAN's Fermi level to the bulk's HSE06 band edges through the electrostatic potential in that middle, with spin–orbit coupling in the valence edge. It and the interface energy are means of the cell's two interfaces. The interface energy is against the bulk semiconductor and the strained contact, whose strain energy is the learned potential's, at the chemical potentials given, which are in the middle of any range that is left free, and against the pure element for any added atoms. That with no reservoir has each cell at the potentials that favour it least, of those that the two crystals allow with the difference between the two mixed elements held as given. A relaxation has settled once its forces are under 0.12 eV/Å and the next step promises under 0.03 eV, or once they are under 0.35 eV/Å and two steps have gained under 0.03 eV.", "check_against_measurements": {"summary": "This method failed its comparison with measurements on such contacts. Against 47 published barriers of cleanly laid contacts on III–V crystals, nearly all pure metals and two on an antimony-covered face, it was 0.30 eV off (root mean square), and 0.19 eV too low on average. The difference between two contacts on one crystal was 0.22 eV off, which is worse than the 0.17 eV of predicting none, though the difference between two semiconductors under one metal did beat that. These compounds, the ordered alloys and interface energies are unchecked. So these values are this method's, and aren't known to be a real contact's.", "properties": {}}, "notes": ["with one cell, the barrier is that of the arrangement found, and another search could give a different one", "every interface is clean and at 0 K; the search lets the outer 3 to 4 Å of each crystal mix, which for a reactive metal can take up most or all of the contact, as that may be only 11 Å thick", "the search is short and can miss the lowest arrangement, and the barriers have no image lowering or band bending", "the k-mesh is shifted to leave out the zone's centre, so states at a band's very edge aren't sampled; a negative barrier means that the Fermi level lies in the band, and its size is rough", "VASP supplied the band edges' small steps from the k-mesh to the true extrema, and the spin–orbit shift", "the two mixed elements' chemical potentials differ as the energies of formation of InP and GaP do, or as nearly as the contact allows", "InGaP₂ is an ordered crystal, which stands for the alloy with equal parts"], "electron_barrier_eV": 0.57, "hole_barrier_eV": 1.17, "hse06_band_gap_eV": 1.73, "interface_energy_J_per_m2": 1.37, "interface_energy_with_no_reservoir_J_per_m2": 1.6, "values_are": "means over the cells", "cells_without_a_result": 0, "barrier_standard_error_eV": 0.22, "barrier_standard_error_is": "from the difference between a cell's two interfaces", "chemical_potentials_against_the_elements_eV": {"In": -0.35, "Ga": -0.64, "P": -0.35, "Mo": -0.32, "Si": -0.53}, "cells": [{"contact_face": "(110)", "contact_strains_percent": [-3.7, -5.1], "area_angstrom2": 91.5, "formula": "Ga27In25Mo55P55Si30", "electron_barrier_eV": 0.57, "hole_barrier_eV": 1.17, "interface_energy_J_per_m2": 1.37, "rough_electron_barriers_at_the_semiconductors_upper_and_lower_faces_from_the_field_in_its_middle_eV": [0.35, 0.78], "depth_of_the_deepest_atom_whose_bonding_differs_from_the_bulks_angstrom": 4.3, "k_mesh": [4, 2, 1], "largest_force_eV_per_angstrom": 0.079, "relaxation_settled": true, "thickest_mixed_layer_angstrom": 0.3, "contact_atoms": 85, "contact_atoms_over_3.6_angstrom_from_the_semiconductors": 54, "structure_from_the_learned_potential": {"lattice_angstrom": [[4.002, 5.714, 0.0], [-12.006, 5.714, 0.0], [2.374, -4.554, 39.652]], "species": ["Si", "Si", "Si", "Mo", "Mo", "Mo", "Mo", "Mo", "Mo", "Si", "Si", "Si", "Si", "Si", "Si", "Mo", "Mo", "Mo", "Mo", "Mo", "Mo", "Si", "Si", "Si", "Mo", "Mo", "Mo", "Mo", "Mo", "Mo", "P", "P", "Ga", "P", "P", "Ga", "Mo", "Ga", "In", "In", "P", "In", "P", "P", "P", "In", "P", "P", "P", "P", "Ga", "Ga", "Ga", "Ga", "In", "In", "In", "In", "P", "P", "P", "P", "Ga", "P", "Ga", "P", "Ga", "P", "Ga", "P", "P", "In", "P", "In", "P", "In", "P", "In", "Ga", "P", "Ga", "P", "Ga", "P", "Ga", "P", "P", "In", "P", "In", "P", "In", "P", "In", "Ga", "P", "Ga", "P", "Ga", "P", "Ga", "P", "P", "In", "P", "In", "P", "In", "P", "In", "Ga", "P", "Ga", "P", "Ga", "P", "Ga", "P", "P", "P", "In", "P", "In", "In", "P", "In", "Ga", "Ga", "P", "Ga", "P", "P", "Ga", "In", "P", "P", "P", "P", "Mo", "Mo", "Mo", "Mo", "Mo", "Mo", "Si", "Si", "Si", "Mo", "Mo", "Mo", "Mo", "Mo", "Mo", "Si", "Si", "Si", "Si", "Si", "Si", "Mo", "Mo", "Mo", "Mo", "Mo", "Mo", "Si", "Si", "Si", "Mo", "Mo", "Mo", "Mo", "Mo", "Mo", "Si", "Si", "Si", "Si", "Si", "Si", "Mo", "Mo", "Mo", "Mo", "Mo", "Mo", "Mo", "Mo", "Mo", "Mo", "Mo", "Mo"], "cartesian_positions_angstrom": [[-8.89, 9.783, -18.976], [-3.564, 2.169, -18.918], [-6.226, 5.973, -18.874], [-1.189, 1.011, -18.759], [-5.947, 3.319, -18.718], [-8.596, 7.145, -18.756], [0.741, 5.234, -18.73], [-6.503, 8.62, -18.745], [-3.842, 4.836, -18.701], [-10.897, 6.933, -17.814], [-9.556, 5.036, -17.807], [-0.222, 3.123, -17.763], [-1.564, 5.019, -17.704], [-4.206, 8.852, -17.707], [-2.888, 6.939, -17.661], [-7.87, 10.529, -16.814], [-2.524, 2.883, -16.754], [2.066, 3.348, -16.774], [-0.569, 7.102, -16.71], [-5.172, 6.749, -16.664], [-7.271, 5.246, -16.652], [-4.888, 4.047, -16.488], [1.774, 5.948, -16.372], [-7.58, 7.899, -16.374], [-9.55, 6.486, -15.771], [-0.261, 1.631, -15.754], [-5.628, 9.319, -15.75], [-0.188, 4.543, -15.644], [-2.94, 5.419, -15.562], [-2.814, 8.384, -15.529], [-1.771, 3.088, -14.454], [1.518, 2.662, -14.469], [-5.684, 5.28, -14.401], [-1.148, 6.689, -14.376], [-4.778, 7.563, -14.268], [-7.391, 10.916, -14.226], [-4.178, 3.252, -14.141], [-8.249, 5.132, -14.01], [-2.078, 8.369, -12.062], [-5.907, 8.499, -12.032], [-7.856, 10.125, -12.045], [1.941, 3.164, -12.009], [-0.022, 4.687, -11.969], [-4.025, 4.258, -11.916], [-7.944, 4.358, -11.818], [-1.849, 3.012, -11.774], [-9.967, 7.116, -10.129], [-6.011, 6.982, -10.021], [-1.951, 1.25, -10.012], [-2.06, 6.941, -9.996], [-7.91, 11.459, -10.034], [-4.056, 5.64, -9.958], [-8.031, 5.756, -9.938], [-0.006, 5.688, -9.915], [-2.043, 8.556, -8.025], [-5.997, 8.565, -8.012], [-9.98, 8.571, -8.023], [-1.97, 2.836, -8.01], [-7.974, 10.137, -8.035], [-8.021, 4.422, -7.984], [-4.012, 4.347, -7.98], [0.019, 4.397, -7.947], [-8.004, 5.714, -6.003], [-6.003, 7.021, -6.003], [-4.002, 5.714, -6.003], [-2.001, 7.021, -6.003], [4.002, 5.714, -6.003], [-10.005, 7.021, -6.003], [0.0, 5.714, -6.003], [-2.001, 1.308, -6.003], [-8.004, 4.406, -4.002], [-6.003, 8.57, -4.002], [-4.002, 4.406, -4.002], [-6.003, 2.857, -4.002], [-8.004, 10.119, -4.002], [2.001, 2.857, -4.002], [0.0, 4.406, -4.002], [-2.001, 2.857, -4.002], [-8.004, 5.714, -2.001], [-6.003, 7.021, -2.001], [-4.002, 5.714, -2.001], [-2.001, 7.021, -2.001], [4.002, 5.714, -2.001], [-10.005, 7.021, -2.001], [0.0, 5.714, -2.001], [-2.001, 1.308, -2.001], [-8.004, 4.406, 0.0], [-6.003, 8.57, 0.0], [-4.002, 4.406, 0.0], [-6.003, 2.857, 0.0], [-8.004, 10.119, 0.0], [2.001, 2.857, 0.0], [0.0, 4.406, 0.0], [-2.001, 2.857, 0.0], [-8.004, 5.714, 2.001], [-6.003, 7.021, 2.001], [-4.002, 5.714, 2.001], [-2.001, 7.021, 2.001], [4.002, 5.714, 2.001], [-10.005, 7.021, 2.001], [0.0, 5.714, 2.001], [-2.001, 1.308, 2.001], [-8.004, 4.406, 4.002], [-6.003, 8.57, 4.002], [-4.002, 4.406, 4.002], [-6.003, 2.857, 4.002], [-8.004, 10.119, 4.002], [2.001, 2.857, 4.002], [0.0, 4.406, 4.002], [-2.001, 2.857, 4.002], [-8.004, 5.714, 6.003], [-6.003, 7.021, 6.003], [-4.002, 5.714, 6.003], [-2.001, 7.021, 6.003], [4.002, 5.714, 6.003], [-10.005, 7.021, 6.003], [0.0, 5.714, 6.003], [-2.001, 1.308, 6.003], [-7.954, 10.062, 7.897], [-8.045, 4.375, 7.96], [-5.922, 3.135, 7.709], [-0.037, 4.402, 8.018], [-10.006, 8.611, 7.915], [-2.097, 2.919, 7.968], [-3.976, 4.593, 8.197], [-5.984, 8.414, 8.187], [-7.972, 11.526, 9.71], [-7.897, 5.669, 9.942], [-9.907, 6.943, 9.869], [0.231, 5.249, 10.251], [1.924, 6.97, 9.91], [-6.06, 7.122, 10.428], [-4.43, 5.446, 10.687], [1.91, 3.219, 11.383], [-1.591, 6.118, 11.493], [-4.098, 9.678, 11.572], [-7.634, 10.171, 11.612], [-2.03, 2.575, 11.65], [-5.952, 8.519, 12.674], [-0.524, 0.925, 12.946], [-9.823, 5.71, 12.856], [-3.14, 7.654, 12.766], [-3.179, 4.683, 12.759], [-0.404, 3.909, 12.837], [-7.87, 7.119, 13.47], [-5.187, 3.341, 13.447], [1.499, 5.283, 13.657], [-5.479, 5.973, 13.849], [-7.57, 4.501, 13.882], [-0.889, 6.413, 13.88], [-8.184, 9.749, 13.937], [-2.788, 2.178, 13.927], [1.798, 2.565, 14.046], [-4.536, 8.082, 14.824], [-11.188, 6.177, 14.947], [-0.503, 2.394, 14.95], [-3.19, 6.182, 14.839], [-5.866, 9.983, 14.894], [-1.833, 4.296, 14.909], [-2.225, 8.303, 15.836], [-6.821, 7.878, 15.86], [-8.883, 6.384, 15.885], [-4.134, 4.069, 15.866], [2.535, 5.986, 15.933], [0.443, 4.5, 15.927], [-6.5, 5.24, 16.047], [0.15, 7.143, 16.104], [-9.189, 9.043, 16.156], [-4.394, 9.592, 16.943], [0.928, 1.978, 17.022], [-1.743, 5.801, 16.97], [-7.291, 10.384, 16.988], [-1.967, 2.78, 17.001], [-4.622, 6.582, 16.923], [-9.675, 5.842, 18.41], [-0.342, 3.937, 18.425], [-3.009, 7.748, 18.367], [-6.02, 8.433, 18.374], [-0.692, 0.819, 18.438], [-3.355, 4.632, 18.394], [-7.186, 6.191, 18.377], [2.147, 4.289, 18.444], [-4.52, 2.382, 18.409], [-8.515, 8.083, 18.418], [0.821, 6.186, 18.44], [-5.844, 4.276, 18.373], [-7.299, 10.394, 19.844], [-1.962, 2.772, 19.864], [-4.631, 6.578, 19.796], [-4.404, 9.604, 19.802], [0.925, 1.982, 19.873], [-1.726, 5.792, 19.83]]}, "structure_relaxed_in_r2scan": {"lattice_angstrom": [[4.002, 5.714, 0.0], [-12.006, 5.714, 0.0], [2.381, -4.547, 39.672]], "species": ["Si", "Si", "Si", "Mo", "Mo", "Mo", "Mo", "Mo", "Mo", "Si", "Si", "Si", "Si", "Si", "Si", "Mo", "Mo", "Mo", "Mo", "Mo", "Mo", "Si", "Si", "Si", "Mo", "Mo", "Mo", "Mo", "Mo", "Mo", "P", "P", "Ga", "P", "P", "Ga", "Mo", "Ga", "In", "In", "P", "In", "P", "P", "P", "In", "P", "P", "P", "P", "Ga", "Ga", "Ga", "Ga", "In", "In", "In", "In", "P", "P", "P", "P", "Ga", "P", "Ga", "P", "Ga", "P", "Ga", "P", "P", "In", "P", "In", "P", "In", "P", "In", "Ga", "P", "Ga", "P", "Ga", "P", "Ga", "P", "P", "In", "P", "In", "P", "In", "P", "In", "Ga", "P", "Ga", "P", "Ga", "P", "Ga", "P", "P", "In", "P", "In", "P", "In", "P", "In", "Ga", "P", "Ga", "P", "Ga", "P", "Ga", "P", "P", "P", "In", "P", "In", "In", "P", "In", "Ga", "Ga", "P", "Ga", "P", "P", "Ga", "In", "P", "P", "P", "P", "Mo", "Mo", "Mo", "Mo", "Mo", "Mo", "Si", "Si", "Si", "Mo", "Mo", "Mo", "Mo", "Mo", "Mo", "Si", "Si", "Si", "Si", "Si", "Si", "Mo", "Mo", "Mo", "Mo", "Mo", "Mo", "Si", "Si", "Si", "Mo", "Mo", "Mo", "Mo", "Mo", "Mo", "Si", "Si", "Si", "Si", "Si", "Si", "Mo", "Mo", "Mo", "Mo", "Mo", "Mo", "Mo", "Mo", "Mo", "Mo", "Mo", "Mo"], "cartesian_positions_angstrom": [[-8.888, 9.796, -18.98], [-3.562, 2.178, -18.905], [-6.224, 5.98, -18.843], [-1.201, 1.039, -18.703], [-5.924, 3.325, -18.698], [-8.564, 7.162, -18.714], [0.756, 5.244, -18.686], [-6.505, 8.631, -18.684], [-3.847, 4.864, -18.656], [-10.889, 6.938, -17.786], [-9.533, 5.049, -17.774], [-0.212, 3.135, -17.73], [-1.565, 5.032, -17.679], [-4.167, 8.883, -17.691], [-2.87, 6.962, -17.629], [-7.878, 10.535, -16.795], [-2.517, 2.906, -16.735], [2.08, 3.351, -16.77], [-0.555, 7.108, -16.702], [-5.156, 6.801, -16.658], [-7.266, 5.246, -16.592], [-4.892, 4.077, -16.469], [1.807, 5.939, -16.323], [-7.584, 7.904, -16.329], [-9.565, 6.488, -15.732], [-0.226, 1.658, -15.695], [-5.618, 9.323, -15.737], [-0.203, 4.556, -15.61], [-2.91, 5.44, -15.521], [-2.794, 8.37, -15.45], [-1.78, 3.077, -14.442], [1.607, 2.701, -14.475], [-5.652, 5.326, -14.361], [-1.1, 6.709, -14.354], [-4.795, 7.566, -14.24], [-7.402, 10.94, -14.217], [-4.159, 3.274, -14.156], [-8.174, 5.095, -14.007], [-2.12, 8.377, -12.134], [-5.951, 8.474, -12.011], [-7.876, 10.123, -12.048], [1.956, 3.12, -11.987], [-0.024, 4.63, -12.009], [-4.089, 4.27, -11.892], [-7.988, 4.344, -11.806], [-1.917, 3.023, -11.758], [-9.979, 7.093, -10.102], [-6.018, 6.968, -9.99], [-1.972, 1.228, -10.019], [-2.056, 6.958, -10.037], [-7.923, 11.438, -10.035], [-4.044, 5.654, -9.959], [-8.035, 5.738, -9.933], [-0.028, 5.681, -9.962], [-2.033, 8.546, -8.051], [-6.008, 8.566, -8.014], [-9.998, 8.575, -8.032], [-1.98, 2.824, -8.032], [-7.987, 10.134, -8.021], [-8.018, 4.409, -7.974], [-4.007, 4.353, -7.978], [0.001, 4.403, -7.965], [-8.004, 5.714, -6.003], [-6.003, 7.021, -6.003], [-4.002, 5.714, -6.003], [-2.001, 7.021, -6.003], [4.002, 5.714, -6.003], [-10.005, 7.021, -6.003], [0.0, 5.714, -6.003], [-2.001, 1.308, -6.003], [-8.004, 4.406, -4.002], [-6.003, 8.57, -4.002], [-4.002, 4.406, -4.002], [-6.003, 2.857, -4.002], [-8.004, 10.119, -4.002], [2.001, 2.857, -4.002], [0.0, 4.406, -4.002], [-2.001, 2.857, -4.002], [-8.004, 5.714, -2.001], [-6.003, 7.021, -2.001], [-4.002, 5.714, -2.001], [-2.001, 7.021, -2.001], [4.002, 5.714, -2.001], [-10.005, 7.021, -2.001], [0.0, 5.714, -2.001], [-2.001, 1.308, -2.001], [-8.004, 4.406, 0.0], [-6.003, 8.57, 0.0], [-4.002, 4.406, 0.0], [-6.003, 2.857, 0.0], [-8.004, 10.119, 0.0], [2.001, 2.857, 0.0], [0.0, 4.406, 0.0], [-2.001, 2.857, 0.0], [-8.004, 5.714, 2.001], [-6.003, 7.021, 2.001], [-4.002, 5.714, 2.001], [-2.001, 7.021, 2.001], [4.002, 5.714, 2.001], [-10.005, 7.021, 2.001], [0.0, 5.714, 2.001], [-2.001, 1.308, 2.001], [-8.004, 4.406, 4.002], [-6.003, 8.57, 4.002], [-4.002, 4.406, 4.002], [-6.003, 2.857, 4.002], [-8.004, 10.119, 4.002], [2.001, 2.857, 4.002], [0.0, 4.406, 4.002], [-2.001, 2.857, 4.002], [-8.004, 5.714, 6.003], [-6.003, 7.021, 6.003], [-4.002, 5.714, 6.003], [-2.001, 7.021, 6.003], [4.002, 5.714, 6.003], [-10.005, 7.021, 6.003], [0.0, 5.714, 6.003], [-2.001, 1.308, 6.003], [-7.967, 10.056, 7.892], [-8.033, 4.382, 7.96], [-5.901, 3.139, 7.712], [-0.031, 4.406, 8.022], [-10.017, 8.604, 7.922], [-2.095, 2.918, 7.971], [-3.966, 4.611, 8.174], [-5.984, 8.425, 8.172], [-8.01, 11.502, 9.728], [-7.9, 5.678, 9.948], [-9.938, 6.91, 9.836], [0.26, 5.25, 10.26], [1.922, 6.99, 9.936], [-6.132, 7.187, 10.427], [-4.496, 5.524, 10.744], [1.868, 3.132, 11.417], [-1.539, 6.116, 11.54], [-4.067, 9.68, 11.568], [-7.699, 10.161, 11.631], [-2.067, 2.595, 11.692], [-5.96, 8.57, 12.663], [-0.493, 0.994, 12.952], [-9.854, 5.738, 12.856], [-3.132, 7.664, 12.794], [-3.168, 4.678, 12.713], [-0.416, 3.946, 12.838], [-7.858, 7.13, 13.472], [-5.18, 3.366, 13.44], [1.512, 5.314, 13.628], [-5.482, 5.984, 13.885], [-7.559, 4.499, 13.87], [-0.881, 6.437, 13.92], [-8.193, 9.789, 13.972], [-2.804, 2.201, 13.979], [1.824, 2.591, 14.088], [-4.534, 8.093, 14.834], [-11.184, 6.199, 14.972], [-0.495, 2.424, 14.964], [-3.193, 6.191, 14.846], [-5.854, 10.003, 14.9], [-1.832, 4.318, 14.932], [-2.224, 8.297, 15.856], [-6.836, 7.902, 15.822], [-8.876, 6.388, 15.912], [-4.158, 4.084, 15.83], [2.533, 6.022, 15.958], [0.457, 4.521, 15.921], [-6.514, 5.241, 16.074], [0.138, 7.156, 16.156], [-9.184, 9.072, 16.207], [-4.413, 9.6, 16.995], [0.93, 2.002, 17.07], [-1.769, 5.808, 17.024], [-7.267, 10.398, 17.027], [-1.96, 2.797, 17.04], [-4.619, 6.598, 16.955], [-9.646, 5.872, 18.442], [-0.313, 3.965, 18.453], [-2.99, 7.774, 18.4], [-6.033, 8.426, 18.402], [-0.718, 0.826, 18.466], [-3.382, 4.625, 18.419], [-7.175, 6.206, 18.405], [2.162, 4.313, 18.485], [-4.513, 2.397, 18.455], [-8.503, 8.108, 18.456], [0.816, 6.204, 18.482], [-5.844, 4.289, 18.398], [-7.273, 10.414, 19.872], [-1.938, 2.801, 19.878], [-4.605, 6.594, 19.818], [-4.406, 9.607, 19.812], [0.911, 1.991, 19.882], [-1.743, 5.82, 19.82]]}}], "notes_on_the_results": {"notes": ["the search could add or remove atoms at the chemical potentials given, as if from a reservoir, and the interface energy includes what that gained; had the two crystals been their only source, with pure elements left over or the alloy's proportions shifted, the same cells would give 1.60 J/m², or less if those elements reacted in turn"]}, "run_times": ["structure search with the learned potential PET-MAD (192 atoms): 1,083 s on 16 vCPUs (AMD EPYC).", "r²SCAN relaxation in our DFT code (192 atoms): 314 s on 16 vCPUs (AMD EPYC).", "r²SCAN single point in our DFT code (192 atoms): 856 s on 16 vCPUs (AMD EPYC)."]}